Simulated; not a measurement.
{"subject": "Diffusion of one Ni adatom on W(110) under 3% of biaxial compression", "series": ["Adatoms on W(110) under 3% of biaxial compression, in which the adatom changes", "Ni adatoms on W(110), under strain, in which the biaxial strain changes"], "substrate": "The cell has W₆₄ and one adatom, in 10.62 × 10.62 Å at 109°, and is 22.2 Å high. It was cut from the bcc crystal (a = 3.162 Å in r²SCAN+rVV10), with close-packed rows along x, and its lowest 32 atoms are held. The clean slab was relaxed in each semilocal method, also from one random shake, which found nothing lower by over 0.02 eV. No other reconstruction was tried, whatever the real face does.", "method": {"r²SCAN+rVV10": "Plane-wave PAW in the DFT code, with a cutoff of 510 eV (the middle of a smooth one), 3 × 3 k-points centred on Γ, Gaussian smearing of 0.15 eV extrapolated to zero, and a dipole correction. Sites and saddles were run without spin, unless a test of each found a lower magnetic state. Each site and saddle is converged to 0.03 eV/Å on DFT's own forces, and each saddle's DFT curvature along its path is negative or nearly zero, unless a doubt says otherwise. Forces had an SCF tolerance of 1e-6 eV an atom, which is looser than the default. Each energy had the default, and the program's search for lower electronic states.", "PBEsol": "Converged in the same way at its own lattice constant (-0.2%), with a cutoff of 420 eV. Its points began at r²SCAN+rVV10's, and it had no search of its own for other sites or paths.", "RPBE": "Converged in the same way at its own lattice constant (+1.1%), with a cutoff of 420 eV. Its points began at r²SCAN+rVV10's, and it had no search of its own for other sites or paths.", "search": "The learned potential PET-OMat-S v1.0.0, corrected to this case's 9 r²SCAN+rVV10 points, proposed the structures. From 6 unlike places it found 1 site and traced 2 paths between sites, and 2 exchanges with one surface atom, of which DFT followed the lowest if it came within about 0.6 eV of the hops. Every energy here is DFT's, but which sites a saddle joins, and the stability of each point in other directions, rest on that corrected potential. An exchange that DFT didn't follow can still end far below the adatom's lowest site.", "left_out": "The energies have no zero-point or thermal part, and no spin–orbit coupling. The cell is neutral, and the surface has no defects but those named."}, "known_errors": ["No measurement on a strained, capped, alloyed or partly covered metal was compared. Against 87 measured barriers on flat faces, mostly of metals, r²SCAN+rVV10's median error is 26% (0.08 eV), more often too high than too low, which misses our mark of 20%. Between cases that share an adatom or a substrate and differ by over 0.1 eV, it has the right order in 169 of 186 pairs, with a mean error of 47% of the mean difference. The measurements have errors too, and those of different laboratories sometimes differ severalfold. On the 67 that all three have, the median errors are 25% in r²SCAN+rVV10, 26% in PBEsol and 19% in RPBE.", "Against 26 measured adsorption energies of metal atoms, nearly all on metals, r²SCAN+rVV10's median error is 26% (0.53 eV; always guessing the measured median gives 15%), and it binds too strongly in 21. That misses our mark of 10%.", "A harder search from other starts, begun on another potential, was made for 24 random cases of this sort. It changed none of 31 barriers by over 0.03 eV, and 2 more had a value in only one of the searches. Rearranged structures are only met by chance, and it met one over 0.1 eV below the usual search's lowest in 1 of those cases. In one its lowest site was 1.6 eV (20%) higher.", "In 15 random cases on flat metals, two more layers with a finer k-mesh and more vacuum changed barriers by a mean of 0.01 eV (2% of their mean size) and at most 0.03 eV, and adsorption energies by a mean of 0.04 eV (1% or less of their mean size) and at most 0.14 eV. In 1 case the larger cell gave no barrier. In one more the two cells' lowest sites were unlike structures, 2.8 eV apart.", "In 11 random cases on flat metals, a wider cell changed barriers by a mean of 0.01 eV (3% of their mean size) and at most 0.07 eV, and adsorption energies by a mean of 0.04 eV (1% of their mean size) and at most 0.11 eV. In one more the two cells' lowest sites were unlike structures, 1.1 eV apart."], "meanings": "An adsorption energy is from the clean slab and the free atom, and is negative where the atom binds. A barrier for hopping is the highest saddle on the lowest route that was found from the adatom's lowest site to a copy of it, less that site's energy. A structure counts as rearranged, and not as a site, if an atom of the slab has left its place, or if the adatom lies over 2 Å below where it would touch the slab from above (by covalent radii).", "energies_eV": {"barrier for hopping, in the easiest direction": {"r²SCAN+rVV10": 0.516, "PBEsol": 0.512, "RPBE": 0.457}, "adsorption energy": {"r²SCAN+rVV10": -4.726, "PBEsol": -5.403, "RPBE": -4.323}}, "agreement_between_methods": ["The barrier for hopping spans 0.059 eV among these 3 methods, or 12% of their mean size.", "The adsorption energy spans 1.080 eV among these 3 methods, or 22% of their mean size.", "They agree on the sign of each energy that more than one of them gives."], "rates_per_second": {"about": "At 25, 100, 250 and 400 °C, for crossing one copy of that saddle from the site that its barrier counts from, by transition-state theory with no tunnelling or recrossing. Every method takes r²SCAN+rVV10's prefactors, which treat the adatom alone, on a held slab, as a quantum harmonic oscillator. The prefactors haven't been checked against measurements, and an error of 0.1 eV in a barrier changes a rate 49-fold at 25 °C and 5.6-fold at 400 °C.", "hopping, in the easiest direction": {"prefactor": "1.4e12, 1.4e12, 1.4e12, 1.4e12 (from vibrations of 1.4, 4.2 and 7.2 THz at the site, and 4.0 and 7.5 THz across the saddle)", "r²SCAN+rVV10": "2.7e3, 1.5e5, 1.5e7, 2.0e8", "PBEsol": "3.2e3, 1.7e5, 1.7e7, 2.1e8", "RPBE": "2.7e4, 9.6e5, 5.7e7, 5.4e8", "fastest_over_slowest": "9.9, 6.3, 3.7, 2.8"}}, "routes_in_r²SCAN+rVV10": {"barrier for hopping, in the easiest direction": "Routes of this height span the whole plane. On the corrected potential one of them has 1 move, of 2.7 Å, and advances by (-2.7, 0.0) Å."}, "sites_and_saddles_in_r²SCAN+rVV10": {"lowest site": {"place": "a long bridge (the lattice's own site)", "nearest_neighbours_A": "2 W at 2.39, 1 W at 2.77, 1 W at 2.78", "height_over_the_clean_slab's_outermost_atom_A": 1.81, "most_displaced_atom_of_the_slab": "W, by 0.06 Å", "adatom's_Bader_charge_e": -0.34, "adatom's_Hirshfeld_moment_muB": 0.0, "change_in_the_work_function_eV": -0.34, "atoms_around_the_adatom_A": "Ni 0.00 0.00 0.00; W -0.91 -1.29 -1.80; W 0.91 1.29 -1.80; W 1.75 -1.24 -1.76; W -1.75 1.24 -1.76; W 0.00 0.00 -4.03; W 0.00 -3.76 -1.82; W 3.55 1.26 -1.82; W -3.55 -1.25 -1.82; W 0.00 3.77 -1.82"}, "saddle of the hop": {"energy_over_the_lowest_site_eV": 0.516, "place": "a short bridge", "nearest_neighbours_A": "2 W at 2.34", "height_over_the_clean_slab's_outermost_atom_A": 1.91, "most_displaced_atom_of_the_slab": "W, by 0.04 Å", "adatom's_Bader_charge_e": -0.28, "adatom's_Hirshfeld_moment_muB": 0.0, "change_in_the_work_function_eV": -0.35, "adatom's_rough_share_of_the_motion_along_the_path": 0.97, "atoms_around_the_adatom_A": "Ni 0.00 0.00 0.00; W -0.45 1.29 -1.90; W 0.45 -1.29 -1.90; W -2.20 -1.24 -1.87; W 2.20 1.24 -1.87; W -3.10 1.26 -1.89; W 3.10 -1.26 -1.89"}}, "clean_surface": {"work_function_eV": {"r²SCAN+rVV10": 5.13, "PBEsol": 5.03, "RPBE": 4.82}, "top_layer's_d_band_centre_from_the_Fermi_level_eV": {"r²SCAN+rVV10": {"W": -0.04}}}, "free_atom": {"moment_muB": {"r²SCAN+rVV10": 2.0, "PBEsol": 2.0, "RPBE": 2.0}}, "run_times": ["r²SCAN+rVV10 relaxation of a bulk metal in the DFT code (1 atoms): 9 s on 8 vCPUs (AMD EPYC).", "r²SCAN+rVV10 relaxation of a clean slab (64 atoms): 330 s on 16 vCPUs (AMD EPYC).", "search for sites and paths on the learned potential PET-OMat-S v1.0.0 (65 atoms): 146 s on 8 vCPUs (AMD EPYC).", "r²SCAN+rVV10 single points that steer the search in the DFT code, 2 runs (65 atoms): 20 s each on one H100.", "search for sites and paths on the learned potential PET-OMat-S v1.0.0, corrected to the DFT points so far, 2 runs (65 atoms): 93 to 113 s each on 8 vCPUs (Intel Xeon).", "r²SCAN+rVV10 points that settle a minimum, and its search for lower states, in the DFT code (65 atoms): 45 s on one H100.", "r²SCAN+rVV10 points that settle a saddle, and its search for lower states, in the DFT code (65 atoms): 42 s on one H100.", "r²SCAN+rVV10 single point of a clean slab, with the search for lower states, in the DFT code (64 atoms): 835 s on 16 vCPUs (AMD EPYC 9755).", "r²SCAN+rVV10 states of a free atom in the DFT code (1 atoms): 150 s on 8 vCPUs (AMD EPYC).", "r²SCAN+rVV10 single points for the adatom's vibrations in the DFT code, 2 runs (65 atoms): 22 to 27 s each on one H100.", "PBEsol relaxation of a bulk metal in the DFT code (1 atoms): 8 s on 8 vCPUs (AMD EPYC).", "PBEsol relaxation of a clean slab, 2 runs (64 atoms): 25 to 230 s each on 16 vCPUs (AMD EPYC, Intel Xeon 6975P-C).", "PBEsol single point of a clean slab, with the search for lower states, in the DFT code (64 atoms): 453 s on 16 vCPUs (Intel Xeon).", "PBEsol states of a free atom in the DFT code (1 atoms): 58 s on 8 vCPUs (AMD EPYC).", "PBEsol points that settle a minimum, and its search for lower states, in the DFT code (65 atoms): 23 s on one H100.", "PBEsol points that settle a saddle, and its search for lower states, in the DFT code (65 atoms): 26 s on one H100.", "RPBE relaxation of a bulk metal in the DFT code (1 atoms): 7 s on 8 vCPUs (AMD EPYC).", "RPBE relaxation of a clean slab, 2 runs (64 atoms): 37 to 636 s each on 16 vCPUs (Intel Xeon, Intel Xeon Platinum 8375C).", "RPBE single point of a clean slab, with the search for lower states, in the DFT code (64 atoms): 576 s on 16 vCPUs (Intel Xeon).", "RPBE states of a free atom in the DFT code (1 atoms): 18 s on 8 vCPUs (AMD EPYC).", "RPBE points that settle a minimum, and its search for lower states, in the DFT code (65 atoms): 34 s on one H100.", "RPBE points that settle a saddle, and its search for lower states, in the DFT code (65 atoms): 30 s on one H100."]}